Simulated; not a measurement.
{"formula": "Ga5Sn2", "space_group": "C2/m", "property": "electric field gradients and quadrupole couplings", "method": {"name": "r²SCAN", "program": "dft", "known_error": "In our tests on 74 crystals, 83 quadrupole couplings of various elements lay typically 10% from the measured ones, and within 25% four times in five, though small ones can be far off."}, "notes": ["The gradients are for atoms at rest. Vzz is the tensor's principal value of largest size. A coupling is the size of eQVzz/h, for the isotope's tabulated quadrupole moment Q (Stone, IAEA, INDC(NDS)-0833, 2021). A site's number counts its element's sites in the structure's order.", "Spin–orbit coupling is left out, which can move the gradients at and beside Sn. In our tests it moved some heavy elements' by next to nothing, and Bi's in Bi₂Se₃ by over half.", "The remaining notes are on the crystal's structure and ground state.", "r²SCAN puts grey tin, the reference for Sn, about 0.1 eV per atom too far below white tin, the metal (against the real difference in Mehl et al., arXiv:2010.07168). So a metal's formation energy can be about 0.1 eV too high for each Sn atom, as our fit to measured intermetallics also finds, with a wide scatter. That changes its energy above the hull only where elemental Sn is a competing phase."], "caution": "Some of these results are doubtful; see the notes after them.", "structure": {"cell": {"a": 12.438, "b": 4.078, "c": 7.635, "beta": 128.19}, "sites": [["Ga", "2a", 0, 0, 0], ["Ga", "4i", 0.1291, 0, 0.6349], ["Ga", "4i", 0.2307, 0, 0.09], ["Sn", "4i", 0.3756, 0, 0.6569]], "relaxed_in": "r²SCAN", "starting_structure": "a calculated one from the Alexandria database"}, "values": {"sites": {"Ga1": {"Vzz_1e21_V_per_m2": -10.7, "asymmetry": 0.13, "Vzz_axis": "towards a neighbouring Ga", "isotope": "69Ga", "quadrupole_coupling_size_MHz": 44.2, "highest_NQR_line_MHz": 22.2}, "Ga2": {"Vzz_1e21_V_per_m2": -5.17, "asymmetry": 0.71, "Vzz_axis": "towards a neighbouring Ga", "isotope": "69Ga", "quadrupole_coupling_size_MHz": 21.4, "highest_NQR_line_MHz": 11.6}, "Ga3": {"Vzz_1e21_V_per_m2": 4.45, "asymmetry": 0.24, "Vzz_axis": "at 78° to its shortest bond (to Ga)", "isotope": "69Ga", "quadrupole_coupling_size_MHz": 18.4, "highest_NQR_line_MHz": 9.29}, "Sn": {"Vzz_1e21_V_per_m2": 6.56, "asymmetry": 0.05}}}, "ground_state": {"method": "r²SCAN", "program": "dft", "energy_above_hull_meV_per_atom": 114, "magnetic_order": "none"}, "notes_on_the_results": {"notes": ["By Löwdin's projections, Ga1's p orbital along the axis of Vzz holds 0.82 electrons, and the two across it 0.65 each on average; Ga2's p orbital along the axis of Vzz holds 0.74 electrons, and the two across it 0.64 each on average; Ga3's p orbital along the axis of Vzz holds 0.59 electrons, and the two across it 0.66 each on average. These counts move charge from anions to cations, so they compare only between sites with like neighbours, and to about 0.03 electron. In our tests an imbalance of under 0.2 electron followed the gradient poorly.", "At Sn, a coarser mesh of k-points may change the gradient by up to a quarter, or by 0.04 × 10²¹ V/m² where it is small.", "The remaining notes are on the crystal's structure and ground state.", "The crystal's relaxation moved far from the starting structure."]}, "run_times": {"this_property": ["r²SCAN single point with electric field gradients, 2 runs (7 atoms): 25 s (1,536 k-points) and 29 s (2,880 k-points) on 16 vCPUs.", "r²SCAN single point (7 atoms, 576 k-points): 41 s on 4 vCPUs (AMD EPYC).", "Together these used 17 vCPU-minutes."]}}